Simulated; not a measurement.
{"material": "amorphous SiO₂/largely crystalline HfO₂ with an oxide layer of 75% Sn and 25% Nb", "family": "dipole layers between amorphous silica and largely crystalline hafnia", "design": {"dopant": "Sn", "codopant": "Nb", "share": 25}, "added_cations_1e14_per_cm2": {"Nb": 1.81, "Sn": 5.44}, "method": "Learned potentials made this structure. NEP89 quenched the two films, and PET-MAD relaxed them, and then, with every mass set to 25 u, melted the middle of the stack at 5000 K, held it at 3200 K for 4.5 ps, cooled it to 1400 K in 9 ps and then to 100 K, and relaxed it. r²SCAN at 500 eV (PAW, Γ point, dipole correction) then relaxed it for up to 12 steps, towards 0.12 eV/Å. Atoms tagged 0 stayed where the potentials put them, and those tagged 2 moved as one body. The undoped stacks' and crystalline oxides' values were calculated beforehand in the DFT code, with the same PAW files. A threshold shift is the vacuum step of a blank, which is the same stack with a layer of HfO₂, less this stack's.", "check_against_measurements": "This method missed its check: for six elements, differences between mean shifts were 0.32 V off, where 0.25 was allowed and predicting no change gives 0.44. That supports a large change's direction, and not its size. The other quantities are unchecked. No measured shift was compared for Nb. No measured shift was compared for Sn.", "limits": "There is no silicon channel, gate metal or fixed charge, and the layer was put at the interface by hand. The potentials have no explicit long-range electrostatics. PET-MAD's energies favour large dipoles more than r²SCAN's do, so it probably exaggerates differences between layers. The slab's free faces can set its gap. The melt's height is fixed by an assumed volume for each oxide, which the added thickness mostly repeats.", "note": "This is one small glass. Its step scatters from glass to glass by 0.6 to 1.2 V, depending on the layer, so only the mean of many is a prediction. A state's shares are as the DFT code divides it among the atoms, and another division would give other shares.", "zero_of_the_shifts": "The blank only adds HfO₂ to HfO₂, which should shift nothing, yet its vacuum step lies 0.26 ± 0.05 V from that of the stack with no layer, for an unknown cause. So the zero of these shifts is unsure by about that much, and those from the blank were mostly more negative than the measured ones. This layer's mean shift is negative from the blank and positive from the stack with no layer, so the calculation doesn't show which way it moves a threshold.", "threshold_shift_of_all_cells_V": {"mean": -0.129, "standard_error": 0.076, "cells": 112, "mean_from_the_stack_with_no_layer": 0.129}, "r2SCAN": {"vacuum_step_hafnia_less_silica_eV": -2.133, "slab_gap_eV": 3.21, "highest_filled_state_shares": {"Si": 0.0, "O": 0.95, "Hf": 0.04, "Nb": 0.0, "Sn": 0.0}, "lowest_empty_state_shares": {"Si": 0.01, "O": 0.38, "Hf": 0.03, "Nb": 0.43, "Sn": 0.15}, "threshold_shift_V": 0.737, "largest_force_left_eV_per_angstrom": 1.61, "dopants": {"Nb": {"effective_coordination_number": 4.86, "oxygen_bond_angstrom": 1.938, "share_of_its_oxygens_on_Si": 0.0, "share_of_its_oxygens_on_Hf": 0.82}, "Sn": {"effective_coordination_number": 5.02, "oxygen_bond_angstrom": 2.027, "share_of_its_oxygens_on_Si": 0.25, "share_of_its_oxygens_on_Hf": 0.68}}, "Si_O_Si_bridges": 42, "oxygens_on_one_Si": 12, "O_O_bonds": 0}, "structure_from_the_learned_potentials": {"cell_angstrom": [10.5, 10.5, 29.0], "elements": "Si O O Si O O O O O O O O O O Si O O O O Si O Si O Si O O O Si O O Si O Si Si O O O O O Si O O Si Si Si Si Si O O O O O O Si Si O O O Si Si Si Si O O O O O O Si Si O O O O Hf O O Hf Hf O O Hf O O O O O Hf Hf O O Hf Hf O O Hf O O O O O Hf O O O Hf Hf Hf O O Hf O O O Hf O O O O O O O O Hf O Hf Hf Hf Hf O O O O O O O O Hf Hf Hf Hf O O O O Nb O O O Nb O O O O Sn O O Sn O Sn Sn O O O O Sn O Sn O", "tags": "1001111100110100100000001010110110011001000101000001100100111100111110012212212222211111122211212111212122211212122211221122112121112212122211111111111111111111111111111", "positions_angstrom": [[5.865, 5.343, 9.609], [6.033, 1.217, 6.077], [3.886, 8.082, 8.393], [4.69, 4.196, 12.138], [1.58, 1.136, 11.607], [0.638, 6.495, 11.605], [7.897, 9.9, 9.938], [7.058, 4.307, 9.742], [4.447, 2.524, 7.803], [1.002, 2.716, 5.04], [1.507, 3.714, 11.615], [7.52, 2.075, 10.846], [8.086, 0.843, 7.762], [1.325, 7.795, 9.436], [3.244, 1.565, 8.333], [6.092, 9.52, 7.609], [3.929, 4.99, 13.34], [9.304, 9.105, 7.811], [6.905, 5.936, 5.805], [1.547, 9.244, 5.644], [5.449, 5.414, 8.056], [9.769, 4.477, 8.272], [0.288, 3.91, 7.172], [2.596, 6.413, 5.767], [10.168, 7.592, 14.109], [10.462, 9.365, 5.364], [10.265, 0.356, 9.608], [6.982, 0.121, 6.779], [6.223, 4.087, 12.597], [4.68, 4.966, 10.672], [2.14, 1.703, 5.655], [8.263, 6.221, 12.291], [6.711, 9.714, 11.0], [4.805, 9.402, 8.58], [7.857, 9.764, 5.71], [9.167, 3.19, 9.01], [0.406, 9.419, 11.863], [8.753, 5.523, 7.582], [1.642, 5.239, 5.169], [2.441, 2.476, 11.244], [5.622, 3.816, 5.904], [9.032, 7.354, 5.748], [8.516, 5.862, 6.018], [7.913, 1.419, 12.29], [4.952, 2.414, 6.252], [0.19, 0.392, 11.195], [9.152, 8.893, 6.176], [4.192, 6.049, 5.747], [2.104, 0.169, 5.103], [2.278, 7.878, 5.062], [9.487, 4.816, 5.157], [2.786, 2.19, 9.707], [9.182, 7.413, 10.12], [5.515, 5.344, 6.42], [2.284, 7.912, 8.144], [5.334, 9.548, 10.148], [2.138, 6.531, 7.322], [2.01, 1.713, 7.291], [8.933, 10.354, 8.787], [0.216, 6.811, 10.093], [7.854, 7.098, 10.973], [8.232, 3.4, 10.32], [3.814, 0.082, 8.171], [1.738, 9.137, 7.247], [0.12, 5.395, 9.311], [6.754, 0.25, 12.227], [6.588, 6.745, 10.038], [7.25, 5.994, 14.95], [8.092, 10.045, 15.517], [0.465, 4.179, 5.582], [3.65, 2.209, 5.305], [7.215, 8.364, 11.844], [7.15, 10.018, 23.894], [1.902, 3.006, 23.911], [7.291, 8.151, 19.874], [1.903, 10.011, 23.899], [4.346, 6.504, 23.96], [2.041, 8.172, 19.716], [5.775, 3.007, 22.42], [9.59, 3.01, 23.957], [7.15, 3.014, 23.887], [0.53, 10.012, 22.427], [9.592, 6.514, 23.951], [9.174, 10.315, 16.661], [6.055, 1.026, 18.155], [5.546, 5.546, 18.029], [0.736, 2.856, 20.316], [7.119, 4.946, 19.716], [9.814, 6.331, 18.692], [1.902, 6.514, 23.91], [4.346, 3.001, 23.955], [0.532, 3.013, 22.436], [2.124, 4.615, 19.842], [0.552, 8.17, 18.419], [9.915, 4.761, 22.142], [9.764, 9.825, 18.548], [1.938, 8.259, 21.948], [0.823, 4.605, 18.286], [5.896, 10.033, 20.281], [9.018, 4.26, 19.575], [7.187, 8.261, 21.942], [2.143, 1.246, 16.222], [9.913, 8.263, 22.136], [0.788, 6.449, 20.304], [1.942, 4.764, 21.954], [8.445, 8.262, 23.524], [3.194, 1.254, 23.533], [0.145, 4.833, 12.461], [9.48, 3.27, 16.665], [7.188, 4.769, 21.938], [4.726, 9.848, 18.515], [4.345, 10.004, 23.958], [3.35, 8.325, 18.055], [9.591, 10.012, 23.95], [8.441, 1.262, 23.522], [7.185, 1.262, 21.936], [3.835, 0.509, 17.044], [8.393, 9.862, 20.0], [9.914, 1.265, 22.137], [4.659, 1.255, 22.136], [3.242, 10.08, 19.846], [5.988, 6.556, 20.381], [4.664, 4.758, 22.145], [3.194, 8.254, 23.533], [6.391, 3.031, 20.193], [6.931, 6.965, 16.869], [8.442, 4.761, 23.525], [2.114, 1.272, 19.87], [5.776, 10.007, 22.425], [1.416, 10.448, 14.952], [6.725, 0.392, 15.507], [9.333, 4.525, 14.21], [1.938, 1.266, 21.948], [4.662, 8.255, 22.142], [7.84, 2.213, 13.659], [7.152, 6.513, 23.904], [0.717, 10.05, 20.204], [0.533, 6.512, 22.433], [5.781, 6.508, 22.43], [3.197, 4.755, 23.538], [5.56, 1.709, 16.304], [8.57, 8.072, 18.13], [7.952, 5.619, 17.887], [8.968, 1.388, 18.896], [1.089, 1.266, 18.015], [10.49, 4.554, 15.78], [1.265, 4.948, 14.217], [8.824, 10.014, 14.056], [1.476, 3.096, 15.837], [4.051, 6.493, 17.487], [3.882, 2.755, 11.98], [3.798, 2.32, 15.292], [9.155, 3.974, 11.485], [3.027, 5.296, 16.486], [8.22, 7.404, 13.899], [5.013, 7.249, 16.122], [3.171, 2.934, 19.515], [10.083, 2.96, 18.574], [3.143, 6.27, 19.374], [3.02, 4.156, 14.859], [7.208, 1.178, 19.846], [7.579, 8.451, 15.505], [10.169, 6.142, 16.569], [6.048, 8.339, 18.217], [8.52, 6.607, 20.232], [7.33, 4.042, 14.23], [9.494, 1.051, 12.054], [0.213, 9.445, 13.81], [6.346, 3.413, 15.822]]}, "structure_after_r2SCAN": {"cell_angstrom": [10.5, 10.5, 29.0], "elements": "Si O O Si O O O O O O O O O O Si O O O O Si O Si O Si O O O Si O O Si O Si Si O O O O O Si O O Si Si Si Si Si O O O O O O Si Si O O O Si Si Si Si O O O O O O Si Si O O O O Hf O O Hf Hf O O Hf O O O O O Hf Hf O O Hf Hf O O Hf O O O O O Hf O O O Hf Hf Hf O O Hf O O O Hf O O O O O O O O Hf O Hf Hf Hf Hf O O O O O O O O Hf Hf Hf Hf O O O O Nb O O O Nb O O O O Sn O O Sn O Sn Sn O O O O Sn O Sn O", "tags": "1001111100110100100000001010110110011001000101000001100100111100111110012212212222211111122211212111212122211212122211221122112121112212122211111111111111111111111111111", "positions_angstrom": [[5.777, 4.987, 9.613], [6.033, 1.217, 6.077], [3.886, 8.082, 8.393], [4.524, 3.976, 12.205], [1.603, 0.841, 11.502], [0.656, 6.328, 11.607], [7.846, 9.78, 9.884], [6.585, 3.596, 9.601], [4.447, 2.524, 7.803], [1.002, 2.716, 5.04], [1.175, 3.387, 11.668], [7.923, 1.765, 10.814], [8.086, 0.843, 7.762], [1.316, 7.758, 9.437], [3.244, 1.565, 8.333], [6.092, 9.52, 7.609], [3.708, 4.734, 13.432], [9.304, 9.105, 7.811], [6.905, 5.936, 5.805], [1.547, 9.244, 5.644], [5.449, 5.414, 8.056], [9.769, 4.477, 8.272], [0.288, 3.91, 7.172], [2.596, 6.413, 5.767], [10.171, 7.404, 14.358], [10.462, 9.365, 5.364], [10.205, 0.302, 9.622], [6.982, 0.121, 6.779], [6.012, 3.669, 12.704], [4.584, 4.774, 10.747], [2.14, 1.703, 5.655], [8.415, 6.278, 12.467], [6.653, 9.55, 10.933], [4.805, 9.402, 8.58], [7.857, 9.764, 5.71], [9.068, 3.202, 8.916], [0.413, 9.097, 11.727], [8.753, 5.523, 7.582], [1.642, 5.239, 5.169], [2.269, 2.296, 11.22], [5.622, 3.816, 5.904], [9.032, 7.354, 5.748], [8.516, 5.862, 6.018], [7.995, 1.114, 12.298], [4.952, 2.414, 6.252], [0.204, 0.114, 11.154], [9.152, 8.893, 6.176], [4.192, 6.049, 5.747], [2.104, 0.169, 5.103], [2.278, 7.878, 5.062], [9.487, 4.816, 5.157], [2.72, 2.204, 9.686], [9.171, 7.315, 10.198], [5.515, 5.344, 6.42], [2.284, 7.912, 8.144], [5.254, 9.531, 10.132], [2.138, 6.531, 7.322], [2.01, 1.713, 7.291], [8.881, 10.317, 8.788], [0.218, 6.767, 10.118], [7.858, 6.931, 11.071], [8.066, 3.226, 10.175], [3.814, 0.082, 8.171], [1.738, 9.137, 7.247], [0.136, 5.343, 9.33], [6.693, 0.118, 12.136], [6.832, 6.074, 10.166], [6.788, 5.476, 14.956], [7.524, 9.594, 15.282], [0.465, 4.179, 5.582], [3.65, 2.209, 5.305], [6.984, 8.151, 11.618], [6.128, 9.538, 23.732], [0.88, 2.526, 23.749], [6.33, 7.677, 19.718], [0.88, 9.531, 23.737], [3.323, 6.024, 23.798], [1.113, 7.702, 19.569], [4.752, 2.527, 22.258], [8.567, 2.53, 23.795], [6.127, 2.534, 23.725], [-0.493, 9.532, 22.266], [8.569, 6.034, 23.789], [8.468, 9.921, 16.532], [5.284, 0.462, 17.976], [4.412, 4.63, 18.174], [-0.277, 2.44, 20.115], [6.106, 4.467, 19.53], [8.836, 5.881, 18.542], [0.88, 6.034, 23.748], [3.323, 2.521, 23.793], [-0.491, 2.533, 22.274], [1.147, 4.132, 19.738], [-0.343, 7.735, 18.289], [8.892, 4.281, 21.98], [8.84, 9.369, 18.427], [0.916, 7.779, 21.786], [-0.025, 4.161, 18.062], [4.909, 9.543, 20.116], [8.072, 3.864, 19.17], [6.164, 7.781, 21.781], [1.472, 0.906, 16.09], [8.891, 7.783, 21.974], [-0.222, 5.953, 20.136], [0.919, 4.284, 21.793], [7.422, 7.782, 23.363], [2.172, 0.774, 23.371], [-0.144, 4.719, 12.324], [8.833, 3.042, 16.314], [6.166, 4.289, 21.776], [3.804, 9.36, 18.349], [3.323, 9.524, 23.796], [2.517, 7.762, 17.984], [8.569, 9.532, 23.788], [7.419, 0.782, 23.36], [6.163, 0.782, 21.774], [3.126, -0.022, 16.791], [7.418, 9.43, 19.87], [8.891, 0.785, 21.976], [3.636, 0.775, 21.974], [2.252, 9.656, 19.602], [4.998, 6.112, 20.202], [3.641, 4.278, 21.983], [2.172, 7.774, 23.371], [5.475, 2.526, 20.025], [6.121, 6.688, 16.572], [7.419, 4.281, 23.363], [1.132, 0.83, 19.731], [4.754, 9.527, 22.263], [0.897, 10.241, 14.724], [6.098, -0.149, 15.237], [9.01, 4.425, 14.122], [0.916, 0.786, 21.786], [3.64, 7.775, 21.98], [7.922, 1.916, 13.665], [6.129, 6.033, 23.742], [-0.264, 9.624, 20.055], [-0.49, 6.032, 22.271], [4.758, 6.028, 22.268], [2.175, 4.275, 23.376], [4.951, 1.147, 16.123], [7.675, 7.671, 18.033], [6.848, 5.329, 17.72], [8.071, 0.951, 18.719], [0.276, 0.955, 17.815], [10.169, 4.294, 15.779], [0.874, 4.781, 14.171], [8.361, 9.612, 13.918], [0.836, 2.715, 15.547], [3.235, 5.88, 17.567], [3.643, 2.581, 12.06], [3.223, 2.044, 15.313], [8.795, 4.132, 11.281], [2.043, 4.828, 16.521], [8.382, 6.581, 14.434], [4.218, 6.412, 16.052], [2.231, 2.481, 19.5], [9.159, 2.502, 18.254], [2.172, 5.808, 19.364], [2.545, 3.871, 14.746], [6.307, 0.697, 19.704], [7.128, 7.965, 15.327], [9.394, 5.84, 16.424], [5.104, 7.822, 18.027], [7.537, 6.118, 20.091], [7.082, 3.537, 14.386], [9.579, 0.617, 12.239], [-0.248, 9.195, 13.582], [5.938, 2.75, 15.793]]}, "run_times": ["melt and quench of 2 cells with the learned potential PET-MAD, 64 runs (169 atoms): 3,264 to 5,570 s each on 4 vCPUs (AMD EPYC, Intel Xeon).", "r²SCAN relaxation, 126 runs (169 atoms): 157 to 1,310 s each on 16 vCPUs (AMD EPYC, Intel Xeon).", "HSE06 single point, 3 runs (169 atoms): 434 to 859 s each on 16 vCPUs (AMD EPYC, Intel Xeon)."]}